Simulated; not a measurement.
{"formula": "Na3CeSb2S6", "space_group": "C2/m", "property": "Bader charges", "method": {"name": "r²SCAN, with Bader's analysis of the density", "program": "our DFT code", "known_error": "In our tests on over 100 crystals, our DFT code's and VASP's mean charges of an element differed by 0.01 e in the median, and by about 0.3 e at most, in perchlorates, where our DFT code's match a calculation with all the electrons."}, "notes": ["A Bader charge is not an oxidation state: in a salt it's usually smaller, and in an alloy it also counts how the atoms share the space.", "Our own script averages the atoms' charges, and gives any maximum of the density on a bond between two like atoms of a non-metal or metalloid to those atoms.", "The values leave out spin–orbit coupling.", "The remaining notes are on the crystal's structure and ground state.", "r²SCAN leaves the 4f electron of trivalent Ce at the Fermi level, which can make an insulator a metal. A partly filled 4f shell has several states in r²SCAN, and a calculation can end in one that is up to 0.1 eV per atom above the lowest.", "r²SCAN can choose the wrong magnetic order, or give one to a crystal that really has none."], "caution": "The crystal's structure or ground state is in some doubt; see the notes after the results.", "structure": {"cell": {"a": 7, "b": 12.13, "c": 7.047, "beta": 109.31}, "sites": [["Na", "2a", 0, 0, 0], ["Na", "4g", 0, 0.3311, 0], ["Ce", "2d", 0, 0.5, 0.5], ["Sb", "4h", 0, 0.1668, 0.5], ["S", "4i", 0.2361, 0, 0.7344], ["S", "8j", 0.2482, 0.3289, 0.7323]], "relaxed_in": "r²SCAN", "starting_structure": "a calculated one from the Alexandria database"}, "values": {"mean_charges_e": {"Na": 0.86, "Ce": 1.86, "Sb": 1.3, "S": -1.18}, "mean_basin_volumes_Å3": {"Na": 9.6, "Ce": 20.3, "Sb": 20.3, "S": 32.1}}, "ground_state": {"method": "r²SCAN", "program": "our DFT code", "energy_above_hull_meV_per_atom": 39, "magnetic_order": "ferromagnetic", "kind_of_order_is_decided_in_this_method": false}, "notes_on_the_results": {"notes": ["The remaining notes are on the crystal's structure and ground state.", "The magnetic order is undecided, since the lowest states are too close to rank with confidence.", "The magnetic order is in doubt, since the runs that ranked the orders may have filled the orbitals differently.", "Beside the open 4f shell of trivalent Ce, the gap in r²SCAN usually opens at the 4f levels, and one of this size was typically a third of HSE06's in our tests."]}, "run_times": {"this_property": ["Our DFT code, r²SCAN single point with Bader charges (12 atoms, 135 k-points, spin-polarised): 38 s on 16 vCPUs (AMD EPYC)."]}}